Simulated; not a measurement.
{"formula": "Ti7Co6", "space_group": "R-3m", "property": "altermagnetism and spin splitting", "method": {"name": "r²SCAN", "program": "dft", "known_error": "Its classing of a given order agreed with a second analysis for all 137 antiferromagnets in our tests, so it is as sure as the calculated order and structure."}, "notes": ["The remaining notes are on the crystal's structure and ground state.", "r²SCAN puts the magnetic metals Cr, Fe and Co too low in energy beside many of their compounds, so one that has been made can seem unstable, most of all where that element is among its competing phases."], "caution": "The crystal's structure or ground state is in some doubt; see the notes after the results.", "structure": {"cell": {"a": 4.916, "c": 24.657}, "sites": [["Ti", "3a", 0, 0, 0], ["Ti", "6c", 0, 0, 0.167], ["Ti", "6c", 0, 0, 0.3423], ["Ti", "6c", 0, 0, 0.4472], ["Co", "18h", 0.1642, 0.8358, 0.7448]], "relaxed_in": "r²SCAN", "starting_structure": "a calculated one from the Open Quantum Materials Database"}, "values": {"is_altermagnet": false, "largest_spin_moment_within_a_sphere_μB": 0.42}, "ground_state": {"method": "r²SCAN", "program": "dft", "energy_above_hull_meV_per_atom": 157, "magnetic_order": "antiferromagnetic", "kind_of_order_is_decided_in_this_method": false}, "notes_on_the_results": {"notes": ["In the calculated order, spins are parallel out to 2.49 Å, and opposed in all of the Co–Ti2 pairs at 2.59 Å and in all at 2.62 Å. An element's sites are numbered as they come in the structure. The real crystal's pattern can be another.", "It isn't an altermagnet, since a translation takes one spin's atoms to the other's, which makes the two spins' bands the same at every k-point. None of the orders that were searched is one.", "The remaining notes are on the crystal's structure and ground state.", "The magnetic order is undecided, since the lowest states are too close to rank with confidence. DFT often gives a metal weak moments that the real one lacks, so this one's may not be real."]}}